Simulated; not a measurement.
{"formula": "Na4Li5(BO3)3", "space_group": "C2/c", "property": "refractive index and optical absorption", "method": {"name": "r²SCAN by independent particles, moved to HSE06's gap, without excitons, local fields, phonons or spin–orbit coupling", "program": "dft", "known_error": "In our tests on 54 crystals with direct gaps over 1.2 eV, it missed the refractive index measured below the gap by 3% on average, while Abbe numbers were about a quarter too high, and absorption near the edge was often only half the measured."}, "notes": ["The remaining notes are on the crystal's structure and ground state.", "The gap in r²SCAN is typically 20 to 30% too narrow, by our tests."], "structure": {"cell": {"a": 12.369, "b": 7.299, "c": 9.73, "beta": 107.62}, "sites": [["Na", "8f", 0.1213, 0.2422, 0.0152], ["Na", "8f", 0.2215, 0.4448, 0.2849], ["Li", "4e", 0, 0.2782, 0.25], ["Li", "8f", 0.0455, 0.0312, 0.6397], ["Li", "8f", 0.0928, 0.3898, 0.5116], ["B", "4e", 0, 0.6049, 0.25], ["B", "8f", 0.1676, 0.0845, 0.4039], ["O", "4e", 0, 0.7929, 0.25], ["O", "8f", 0.0275, 0.4943, 0.6448], ["O", "8f", 0.0879, 0.1205, 0.4763], ["O", "8f", 0.1456, 0.1463, 0.2631], ["O", "8f", 0.2365, 0.4855, 0.0291]], "relaxed_in": "r²SCAN", "starting_structure": "a measured one from the Crystallography Open Database"}, "values": {"refractive_index_at_long_wavelengths": 1.54, "electronic_permittivity": 2.39, "refractive_index_at_589_nm": 1.56, "refractive_index_at_589_nm_by_polarisation": {"at 33° from a": 1.55, "along b": 1.55, "at 16° from c": 1.57}, "birefringence_at_long_wavelengths": 0.022, "birefringence_at_589_nm": 0.023, "abbe_number": 64, "onset_of_direct_absorption_at_1_per_μm_eV": 6.69, "onset_above_band_gap_eV": 0.89, "onset_of_direct_absorption_at_10_per_μm_eV": 7.5, "direct_absorption_at_589_nm_per_μm": 0, "efficiency_of_an_ideal_solar_cell_0.5_μm_thick_by_direct_absorption_percent": 0.0}, "ground_state": {"method": "r²SCAN", "program": "dft", "energy_above_hull_meV_per_atom": 0, "magnetic_order": "none"}, "notes_on_the_results": {"notes": ["Every transition is moved up by 1.13 eV, which makes the least direct gap 5.82 eV, as in HSE06. The band gap in HSE06 is 5.80 eV, and without phonons nothing is absorbed between the two.", "The transition across r²SCAN's least direct gap, at Γ, is forbidden or nearly so: its Kane energy 2|p|²/m is under 0.01 eV. The first transition at that point whose mean Kane energy is 1 eV or more lies 1.60 eV higher.", "Direct absorption that is under 1 per μm, but can still matter in a thick piece, begins at the least direct gap of 5.82 eV.", "Some polarisation reaches 1 per μm at 6.64 eV, and at 6.96 eV all of them do, a spread of 0.32 eV.", "Up to 13 eV, the mean ε₂, smoothed, has a peak of 3.4 at 10.5 eV.", "The onsets share the error of HSE06's gap. In our tests on crystals other than halides to which it gave 4 to 6 eV, HSE06 missed 14 measured band gaps by 0.4 eV on average, nearly always too narrow, and 28 edges of absorption by as much, either way."]}, "run_times": {"this_property": ["HSE06 single point with band energies (42 atoms, 18 k-points, bands at 2 k-points): 2.1 min on 16 vCPUs (Intel Xeon).", "r²SCAN single point with independent-particle optics, 2 runs (42 atoms, 48 k-points): 24 s (1 k-point for the optics, 69 empty bands) and 7.4 min (102 empty bands) on 16 vCPUs (AMD EPYC).", "Together these used 2.6 vCPU-hours."]}}